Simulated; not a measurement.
{"formula": "CuP15", "space_group": "P-1", "property": "surface energy and band edges", "of": {"face": "(-1 1 1)", "termination": "P, with P at 0.14 Å, CuP at 0.28 Å, P at 0.90 Å, P at 1.04 Å and 6 P at 1.20 Å beneath it as cut"}, "method": {"name": "r²SCAN+rVV10 on a slab, with HSE06 for the band edges that are marked so", "program": "dft", "known_error": "In our tests on ten faces, ionisation energies were on average 0.4 eV off in HSE06 and 0.8 in r²SCAN, and up to 1.1 and 1.7 too low (MgO), and seven faces' affinities 0.3 and 0.4 eV off on average, and up to 0.9 and 1.2; the surface energy is untested."}, "notes": ["Layers, chains or molecules can stay where the learned potential left them, with forces under the limit, so the outer atoms' moves are unsure.", "The cut breaks 1.7 Cu–P (2.35 Å) bonds per nm², for the two new faces together.", "The slab is bare and stoichiometric. A learned potential (PET-OMat) chose its cut and starting positions, from which r²SCAN+rVV10 relaxed it, with its middle held. A reconstruction may have been missed.", "The remaining notes are on the crystal's structure and ground state.", "The gap in r²SCAN+rVV10 is typically 20 to 30% too narrow, by our tests."], "caution": "Some of these results are doubtful; see the notes after them.", "values": {"surface_energy_J_per_m2": 0.23, "ionisation_energy_eV": 5.28, "electron_affinity_eV": 3.99, "ionisation_energy_hse06_eV": 5.53, "electron_affinity_hse06_eV": 3.74, "gap_at_face_eV": 1.29, "tensile_surface_stress_averaged_over_directions_N_per_m": -0.1, "outer_atoms_move_out_from_slab_middle_A": {"P": 0.04}}, "structure": {"cell": {"a": 6.981, "b": 8.866, "c": 10.96, "alpha": 101.86, "beta": 97.26, "gamma": 105.4}, "sites": [["Cu", "2i", 0.129, 0.2741, 0.4928], ["P", "2i", 0.0593, 0.4493, 0.2167], ["P", "2i", 0.0404, 0.8353, 0.3623], ["P", "2i", 0.1047, 0.658, 0.6455], ["P", "2i", 0.111, 0.2277, 0.841], ["P", "2i", 0.161, 0.837, 0.0756], ["P", "2i", 0.1881, 0.0902, 0.1617], ["P", "2i", 0.1862, 0.4904, 0.8987], ["P", "2i", 0.2466, 0.6822, 0.3429], ["P", "2i", 0.2557, 0.0893, 0.3668], ["P", "2i", 0.2947, 0.8848, 0.7806], ["P", "2i", 0.3278, 0.5299, 0.6034], ["P", "2i", 0.4063, 0.7825, 0.205], ["P", "2i", 0.4457, 0.5481, 0.8], ["P", "2i", 0.4755, 0.1925, 0.1055], ["P", "2i", 0.4592, 0.9913, 0.6473]], "relaxed_in": "r²SCAN+rVV10", "starting_structure": "a guess, made by putting other elements into another crystal's structure, and relaxing or resizing it with learned potentials", "slab": {"atoms": 128, "thickness_A": 21.1, "surface_cell": {"a": 9.72, "b": 12.23, "gamma": 88.7}}}, "ground_state": {"method": "r²SCAN+rVV10", "program": "dft", "energy_above_hull_meV_per_atom": 30, "magnetic_order": "none"}, "notes_on_the_results": {"notes": ["Another cut of this face, which the learned potential puts about as low or lower, wasn't calculated to the end or failed a check."]}, "run_times": {"this_property": ["The learned potential PET-OMat, first guess at the structure, which DFT may not use (32 atoms): 13 s on 4 vCPUs (AMD EPYC).", "The learned potential PET-OMat, screening and relaxations of candidate slabs, 3 runs (at most 128 atoms): from 82 s (1 face) to 11 min (14 faces) on 16 vCPUs, summing to 15 min.", "r²SCAN+rVV10 relaxation in a fixed cell, 9 runs (cell with vacuum): from 29 s (32 atoms, 6 k-points, 8 steps) to 1.7 min (96 atoms, 4 k-points, 9 steps) on 16 vCPUs (Intel Xeon), summing to 9.4 min.", "r²SCAN+rVV10 single point, 16 runs: from 9 s (32 atoms, 3×3×3 k-mesh) to 97 s (128 atoms, 6 k-points, cell with vacuum) on 16 vCPUs (Intel Xeon), summing to 8.7 min.", "r²SCAN+rVV10 single point with band energies, 6 runs: from 8 s (32 atoms, 18 k-points, bands at 1 k-point) to 3.1 min (128 atoms, 6 k-points, bands at 14 k-points, cell with vacuum) on 16 vCPUs (Intel Xeon), summing to 8.5 min.", "HSE06 single point with band energies (32 atoms, 16 k-points, bands at 8 k-points): 53 s on 32 vCPUs (AMD EPYC).", "HSE06 single point, 4 runs (cell with vacuum): from 38 s (32 atoms, 4 k-points) to 3.1 min (64 atoms, 4 k-points) on 16 vCPUs (Intel Xeon), summing to 7.9 min.", "Together these used 14 vCPU-hours.", "These runs were for 5 cuts of its faces together."]}}